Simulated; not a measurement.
{"formula": "Tl2Np3SnS8", "space_group": "R3m", "property": "band gap", "method": {"name": "HSE06, without phonons or spin–orbit coupling", "program": "dft", "known_error": "We have no test on such magnets, and in our tests on four magnetic dioxides of actinides HSE06 missed the measured gap by 0.3 eV on average."}, "notes": ["Whether the gap is direct is judged in the zone of the magnetic cell, which is twice as large as the crystal's primitive cell and folds its bands.", "Spin–orbit coupling, which is left out, splits a partly filled f shell, and may change this gap markedly.", "The remaining notes are on the crystal's structure and ground state.", "A partly filled 5f shell has several states in r²SCAN, and a calculation can end in one that is up to 0.1 eV per atom above the lowest, with another gap and another ranking of the magnetic orders.", "The ground state's moments on neptunium are the spins alone, without the orbital moments that spin–orbit coupling brings. The real moments on neptunium, and their order, may be quite different, or they may vanish.", "r²SCAN puts the filled 5f levels of neptunium too high and the empty ones too low, so the real gap may be much wider than r²SCAN's.", "r²SCAN+rVV10 can choose the wrong magnetic order, or give one to a crystal that really has none."], "caution": "The crystal's structure or ground state is in some doubt; see the notes after the results.", "structure": {"cell": {"a": 8.013, "c": 23.041}, "sites": [["Tl", "3a", 0, 0, 0], ["Tl", "3a", 0, 0, 0.3635], ["Np", "9b", 0.1651, 0.8349, 0.2036], ["Sn", "3a", 0, 0, 0.7574], ["S", "3a", 0, 0, 0.1408], ["S", "3a", 0, 0, 0.5968], ["S", "9b", 0.1623, 0.8377, 0.4721], ["S", "9b", 0.1793, 0.8207, 0.9328]], "relaxed_in": "r²SCAN+rVV10", "starting_structure": "a calculated one from the Alexandria database"}, "values": {"band_gap_eV": 1.7, "gap_type": "direct", "least_direct_gap_eV": 1.7, "band_gap_with_spin_orbit_eV": null}, "ground_state": {"method": "r²SCAN+rVV10", "program": "dft", "energy_above_hull_meV_per_atom": 149, "band_gap_eV": 0.71, "band_gap_with_spin_orbit_eV": 0.65, "magnetic_order": "antiferromagnetic"}, "notes_on_the_results": {"notes": ["HSE06 with spin–orbit coupling isn't set up here for magnets. The change that the coupling makes in r²SCAN+rVV10 would leave a gap of 1.64 eV, but what it does to this partly filled shell there needn't hold in HSE06.", "The remaining notes are on the crystal's structure and ground state.", "In its magnetic order, a distortion shifts atoms by up to 0.01 Å, which is averaged out in the structure that is given.", "The ground state's band edges weren't searched for again with spin–orbit coupling, so its gap with that may be too wide."]}, "run_times": {"this_property": ["HSE06 single point with band energies, with its SCF unconverged, 2 runs (28 atoms, 15 k-points, bands at 6 k-points, spin-polarised): 2.6 to 5.1 min each on 32 vCPUs (Intel Xeon).", "PBEsol+U single point, 2 runs (28 atoms, 4 k-points, spin-polarised): 58 s to 7.7 min each on 4 vCPUs (Intel Xeon).", "PBEsol+U search for the lowest filling of the orbitals (28 atoms, 4 k-points, spin-polarised, light settings): 11 min on 4 vCPUs (Intel Xeon).", "HSE06 single point with band energies (28 atoms, 15 k-points, bands at 6 k-points, spin-polarised): 24 min on 32 vCPUs (Intel Xeon).", "Together these used 19 vCPU-hours."]}}